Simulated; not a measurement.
{"subject": "BAs with S on 3.12% of the As sites (1.1×10²¹ cm⁻³)", "series": ["Dopants on 3.12% of the As sites of BAs (1.1×10²¹ cm⁻³)", "S on As in BAs"], "host": {"name": "BAs", "space_group": "F-43m", "conventional_vectors_ang": {"a": [4.784, 0.0, 0.0], "b": [0.0, 4.784, 0.0], "c": [0.0, 0.0, 4.784]}, "about": "Its lattice was relaxed beforehand in our DFT code, with r²SCAN.", "conduction_edge_at": "0.80 of the way from Γ to X", "valence_edge_at": "Γ"}, "cell": {"about": "One neutral dopant in a periodic cell with the undoped lattice, so the dopants form an ordered array, all of them substitutional, with no pairs, clusters or compensating defects. It doesn't show whether so much can be dissolved, or how much of it would be active in a real sample. In particular, one neutral dopant can't form a negative DX centre by taking another's electron.", "formula": "B32As31S", "nearest_dopants_apart_ang": 9.6, "vectors_ang": [[9.569, 0.0, 0.0], [0.0, 9.569, 0.0], [0.0, 0.0, 9.569]]}, "structure": {"method": "r²SCAN in VASP 6.6.1 (our patched build), on a k-mesh of 3×3×3, through Γ, with our own optimiser. PBEsol first relaxed 6 starts with no symmetry in a cell of 64 atoms: the dopant on its site, with its neighbours moved out or in, with a bond broken in either of two ways, and shaken. r²SCAN then relaxed the lowest few there, each with the symmetry that it nearly had, and the best once more with no symmetry and a bond stretched. A form with less symmetry is taken only if it's lower by about 0.03 eV. In r²SCAN, a dopant whose valence differs from the replaced atom's began with a moment, and unless one is given lost it, or was lower without it. A hybrid's own relaxation, which wasn't run, might trap a carrier that this leaves free.", "site": "As site, beside 4 B", "point_group": "-43m", "keeps_the_site's_symmetry": true, "dopant's_move_ang": 0.0, "bonds_ang": ["B 2.036", "B 2.036", "B 2.036", "B 2.036"], "the_replaced_atom's_bonds_ang": ["B 2.072", "B 2.072", "B 2.072", "B 2.072"], "atoms_near_the_dopant_ang": ["S 0.000 0.000 0.000", "B 1.176 -1.176 1.176", "B 1.176 1.176 -1.176", "B -1.176 -1.176 -1.176", "B -1.176 1.176 1.176", "As 0.013 2.385 2.385", "As -0.013 2.385 -2.385", "As -0.013 -2.385 2.385", "As 0.013 -2.385 -2.385", "As 2.385 0.013 2.385", "As 2.385 -0.013 -2.385", "As 2.385 2.385 0.013", "As 2.385 -2.385 -0.013", "As -2.385 -0.013 2.385", "As -2.385 0.013 -2.385", "As -2.385 2.385 -0.013", "As -2.385 -2.385 0.013", "B 1.196 -1.196 -3.591", "B 1.196 1.196 3.591", "B 1.196 3.591 1.196", "B 1.196 -3.591 -1.196", "B 3.591 -1.196 -1.196", "B 3.591 1.196 1.196", "B -3.591 -1.196 1.196", "B -3.591 1.196 -1.196", "B -1.196 -1.196 3.591", "B -1.196 1.196 -3.591", "B -1.196 3.591 -1.196", "B -1.196 -3.591 1.196"]}, "lattice_strain": {"method": "r²SCAN in VASP 6.6.1 (our patched build): the doped cell's stress, less the undoped cell's and corrected for the plane waves' cutoff and the forces left on its atoms, over the host's stiffness. This is the strain that would free the cell, to first order, averaged over the dopant's orientations. It includes the free carriers' own effect. The bands below are at the undoped lattice, and the gap's further change is the undoped host's under this strain, in r²SCAN.", "known_error": "Against measured lattices, for 17 dopants in Si, Ge, diamond, GaAs, GaSb and two oxides, the median error in the strain over the dopants' density was 0.25 Å³, or 9%, with every sign right, which passed our check. In those oxides, Nb's in SrTiO₃ was 1% too large, and Sn's in In₂O₃ 37% too small. It has no layered host.", "mean_linear_strain_percent": -0.155, "linear_strain_over_the_dopants'_density_ang3": -1.36, "gap's_further_change_eV": -0.005}, "bands": {"method": "Each method is a self-consistent run in VASP 6.6.1 (our patched build) on the structure above, with a Gaussian smearing of 0.08 eV and no spin–orbit coupling. Our own script unfolds its orbitals by projecting them on the host's Bloch states. A doped cell's band edge is where most of the weight of the host's edge state has gone, so the dopant's own states may lie in the gap beyond it. Where the dopant splits degenerate states, an edge or valley is the mean of those that fold onto one k-point of the cell. Changes are from the same cell with no dopant, and an edge's own shift is against the mean potential at the cores of the host's atoms beyond the dopant's neighbours. A share on an atom is that of the weight within all the atoms' spheres. Carriers count as free where over half of their orbital (or 35%, if that gives a whole number of them) lies on the host's few states nearest the edge, or nearly all on its nearest dozen, and the edge itself holds some. Two filled orbitals that share one such state evenly count as one. The plane waves reach 330 eV, with the PAW files As_GW, B_GW and S_GW. The undoped host's Fermi surface for that many carriers comes from fine k-meshes of its primitive cell, in the same method, at 0 K, and gives the rigid bands' values. The unfolded band's shift and slope at 4 pairs of k-points then give the values with the dopant, and those with the same carriers in a uniform background in its place. Those points lie away from the array's Bragg planes, on HSE06's surface for the nearest of 0.5, 1, 2 or 3 carriers in the cell. An ordered array also slows an orbital just by mixing in the host's states that it folds nearby, as a random alloy wouldn't. So the slope is divided by that which the same mixture of up to 14 of the nearest would have in the rigid bands. The Fermi level and the edges keep the array's repulsion between those states, except among nearly level ones, whose mean is taken. The optical mass is ne²/ε₀ωp², with ωp unscreened, so a measured plasma edge lies lower by about √ε∞. It has no enhancement by phonons. None of these functionals has the carriers' dynamical screening, which narrows a real doped crystal's gap, and only the hybrid has part of their exchange. The array folds host states near the conduction edge onto each other, and the dopant's self-consistent potential mixes them. The scattering potential is the root-mean-square matrix element between those that first become nearly level, about 0.01 eV from the edge and 0.66 Å⁻¹ apart, times the cell's volume. Where a second band is nearly level at the same wavevector, the mean includes the element with it too, which may be zero by symmetry. In the Born approximation the rate of scattering between them goes as its square. It isn't a mobility, and says nothing of scattering between other states. It's left out where the dopant mixes them strongly with further levels.", "known_error": "The masses missed our check against measured plasma energies: for 10 pairs of host and dopant, HSE06's median error was 32%, and the meta-GGAs' 19 to 34%. In HSE06, Mo in In₂O₃ got no mass, and counts as a miss. P in Ge was within 1%, Sn in In₂O₃ about 10% too light, C in GaAs 45% too heavy, and Nb in SrTiO₃ 65% too light. Two labs' masses for Al in ZnO themselves differ by a factor of 1.8. The rise of the absorption edge, or of the Fermi level over the valence edge, missed our check: for 10 donors in oxides and GaN, HSE06's was always above the measured one, by a median of 0.24 eV, or 82%, and the meta-GGAs' by 0.23 to 0.29 eV. It had the right order in 39 of the 41 pairs of one lab's samples that differ by over 0.05 eV. The gap's narrowing by carriers missed our check: for Si in β-Ga₂O₃ and Zn in GaAs, HSE06 gave only about 12% of that inferred from measurements, and the meta-GGAs about 5%. In our tests on F in ZnO and Al in Si, a cutoff of 620 eV with finer grids moved the meta-GGAs' change of gap, Fermi level and mass by at most 1%. For Al in 54 atoms of Si, a finer k-mesh moved HSE06's by 3%, 1% and under 1%. The array's shape matters. For 147 dopants in two shapes of cell, scaled to one concentration, r²SCAN's change of gap differed by a median of 0.012 eV (28% of it), and for one in ten by over 0.04 eV, or more than its own size. Between two shapes of cell, for 120 donors and acceptors in r²SCAN, the dopant's effect on the Fermi level differed by a median of 0.006 eV (2% of its depth), and for one in ten by over 0.04 eV (9%). Its effect on the mass differed by under 4% of the mass for nine in ten.", "HSE06, a screened hybrid": {"k_mesh": "2×2×2, shifted off Γ", "spin": "It was run without spin.", "outcome": "Each dopant gives 1 free electron to the host's conduction band, or 1.1×10²¹ cm⁻³.", "undoped_gap_eV": 1.82, "gap_change_eV": -0.03, "conduction_edge": {"shift_eV": -0.11, "weight_kept_percent": 96, "on_the_dopant_percent": 4.9}, "valence_edge": {"shift_eV": -0.08, "weight_kept_percent": 99, "on_the_dopant_percent": 1.1}, "free_electrons": {"with_the_dopant": {"fermi_level_above_the_conduction_edge_eV": 0.289, "fermi_level_above_the_valence_edge_eV": 2.079, "optical_mass_in_electron_masses": 0.384, "unscreened_plasma_energy_eV": 2.02}, "undoped_in_a_uniform_background": {"gap_change_eV": -0.03, "fermi_level_above_the_conduction_edge_eV": 0.308, "optical_mass_in_electron_masses": 0.364, "unscreened_plasma_energy_eV": 2.08}, "undoped_with_rigid_bands": {"fermi_level_above_the_conduction_edge_eV": 0.307, "optical_mass_in_electron_masses": 0.366, "unscreened_plasma_energy_eV": 2.07, "states_at_the_fermi_level_per_eV_cm3": 6.7e+21}}, "band_at_the_fermi_surface": {"slope_over_the_undoped_band's": 0.95, "at_each_pair_of_k_points": [0.92, 0.94, 0.97, 0.97], "with_only_the_seven_nearest_put_down_to_the_array": 0.95, "with_the_array's_own_slowing": 0.86, "weight_kept_percent": 86, "on_the_dopant_percent": 7.2, "mostly_in_its_shell": "s", "on_the_replaced_atom_when_undoped_percent": 1.7}, "scattering_potential_for_electrons_eV_ang3": 7.0}, "r²SCAN, a meta-GGA": {"k_mesh": "6×6×6, shifted off Γ", "spin": "It was run without spin.", "outcome": "Each dopant gives 1 free electron to the host's conduction band, or 1.1×10²¹ cm⁻³.", "undoped_gap_eV": 1.364, "gap_change_eV": -0.021, "conduction_edge": {"shift_eV": -0.106, "weight_kept_percent": 96, "on_the_dopant_percent": 5.8, "split_between": [{"shift_eV": -0.112, "weight_percent": 87}, {"shift_eV": -0.051, "weight_percent": 9}]}, "valence_edge": {"shift_eV": -0.085, "weight_kept_percent": 98, "on_the_dopant_percent": 1.1}, "free_electrons": {"with_the_dopant": {"fermi_level_above_the_conduction_edge_eV": 0.281, "fermi_level_above_the_valence_edge_eV": 1.624, "optical_mass_in_electron_masses": 0.396, "unscreened_plasma_energy_eV": 1.99}, "undoped_in_a_uniform_background": {"gap_change_eV": -0.01, "fermi_level_above_the_conduction_edge_eV": 0.301, "optical_mass_in_electron_masses": 0.37, "unscreened_plasma_energy_eV": 2.06}, "undoped_with_rigid_bands": {"fermi_level_above_the_conduction_edge_eV": 0.301, "optical_mass_in_electron_masses": 0.37, "unscreened_plasma_energy_eV": 2.06, "states_at_the_fermi_level_per_eV_cm3": 6.7e+21}, "rigid_bands'_change_with_spin_orbit_coupling": {"fermi_level's_depth_eV": 0.0, "optical_mass_percent": 0}}, "band_at_the_fermi_surface": {"slope_over_the_undoped_band's": 0.94, "at_each_pair_of_k_points": [0.89, 0.92, 0.95, 0.95], "with_only_the_seven_nearest_put_down_to_the_array": 0.93, "with_the_array's_own_slowing": 0.88, "weight_kept_percent": 85, "on_the_dopant_percent": 7.7, "mostly_in_its_shell": "s", "on_the_replaced_atom_when_undoped_percent": 1.7}, "scattering_potential_for_electrons_eV_ang3": 16.0}, "TASK, a meta-GGA made for band gaps": {"k_mesh": "6×6×6, shifted off Γ", "spin": "It was run without spin.", "outcome": "Each dopant gives 1 free electron to the host's conduction band, or 1.1×10²¹ cm⁻³.", "undoped_gap_eV": 1.574, "gap_change_eV": -0.029, "conduction_edge": {"shift_eV": -0.124, "weight_kept_percent": 96, "on_the_dopant_percent": 6.2, "split_between": [{"shift_eV": -0.144, "weight_percent": 71}, {"shift_eV": -0.067, "weight_percent": 25}]}, "valence_edge": {"shift_eV": -0.095, "weight_kept_percent": 98, "on_the_dopant_percent": 1.2}, "free_electrons": {"with_the_dopant": {"fermi_level_above_the_conduction_edge_eV": 0.293, "fermi_level_above_the_valence_edge_eV": 1.838, "optical_mass_in_electron_masses": 0.37, "unscreened_plasma_energy_eV": 2.06}, "undoped_in_a_uniform_background": {"gap_change_eV": -0.02, "fermi_level_above_the_conduction_edge_eV": 0.313, "optical_mass_in_electron_masses": 0.345, "unscreened_plasma_energy_eV": 2.14}, "undoped_with_rigid_bands": {"fermi_level_above_the_conduction_edge_eV": 0.313, "optical_mass_in_electron_masses": 0.345, "unscreened_plasma_energy_eV": 2.14, "states_at_the_fermi_level_per_eV_cm3": 6.2e+21}}, "band_at_the_fermi_surface": {"slope_over_the_undoped_band's": 0.93, "at_each_pair_of_k_points": [0.89, 0.92, 0.95, 0.95], "with_only_the_seven_nearest_put_down_to_the_array": 0.93, "with_the_array's_own_slowing": 0.91, "weight_kept_percent": 87, "on_the_dopant_percent": 8.1, "mostly_in_its_shell": "d", "on_the_replaced_atom_when_undoped_percent": 1.8}, "scattering_potential_for_electrons_eV_ang3": 28.0}, "LAK, a meta-GGA made for gaps and bonding": {"k_mesh": "6×6×6, shifted off Γ", "spin": "It was run without spin.", "outcome": "Each dopant gives 1 free electron to the host's conduction band, or 1.1×10²¹ cm⁻³.", "undoped_gap_eV": 1.714, "gap_change_eV": -0.029, "conduction_edge": {"shift_eV": -0.114, "weight_kept_percent": 95, "on_the_dopant_percent": 6.5, "split_between": [{"shift_eV": -0.127, "weight_percent": 76}, {"shift_eV": -0.063, "weight_percent": 19}]}, "valence_edge": {"shift_eV": -0.085, "weight_kept_percent": 98, "on_the_dopant_percent": 1.1}, "free_electrons": {"with_the_dopant": {"fermi_level_above_the_conduction_edge_eV": 0.271, "fermi_level_above_the_valence_edge_eV": 1.956, "optical_mass_in_electron_masses": 0.406, "unscreened_plasma_energy_eV": 1.97}, "undoped_in_a_uniform_background": {"gap_change_eV": -0.009, "fermi_level_above_the_conduction_edge_eV": 0.292, "optical_mass_in_electron_masses": 0.375, "unscreened_plasma_energy_eV": 2.05}, "undoped_with_rigid_bands": {"fermi_level_above_the_conduction_edge_eV": 0.292, "optical_mass_in_electron_masses": 0.374, "unscreened_plasma_energy_eV": 2.05, "states_at_the_fermi_level_per_eV_cm3": 6.6e+21}}, "band_at_the_fermi_surface": {"slope_over_the_undoped_band's": 0.92, "at_each_pair_of_k_points": [0.87, 0.9, 0.94, 0.94], "with_only_the_seven_nearest_put_down_to_the_array": 0.92, "with_the_array's_own_slowing": 0.87, "weight_kept_percent": 84, "on_the_dopant_percent": 8.6, "mostly_in_its_shell": "d", "on_the_replaced_atom_when_undoped_percent": 1.8}, "scattering_potential_for_electrons_eV_ang3": 22.0}, "agreement": "The methods agree on the number of free carriers. At the undoped lattice the gap narrows in HSE06, r²SCAN, TASK and LAK. Against the rigid bands', the optical mass changes by no more than 8% in HSE06, r²SCAN and TASK, and rises in LAK. That difference may be due to the correction for the array, rather than to the functionals."}, "run_times": ["PBEsol relaxation of a doped cell in VASP, 6 runs (64 atoms): 127 to 338 s each on 8 vCPUs (AMD EPYC).", "r²SCAN relaxation of a doped cell in VASP (64 atoms): 273 s on 16 vCPUs (AMD EPYC).", "r²SCAN relaxation of a doped cell in VASP (64 atoms): 707 s on 32 vCPUs (Intel Xeon).", "r²SCAN bands of the doped cell in VASP (64 atoms): 332 s on 16 vCPUs (Intel Xeon).", "r²SCAN stress of the doped cell in VASP (64 atoms): 526 s on 8 vCPUs (AMD EPYC).", "r²SCAN stress of the undoped cell in VASP (64 atoms): 538 s on 8 vCPUs (AMD EPYC).", "r²SCAN bands of the undoped cell in VASP (64 atoms): 263 s on 16 vCPUs (AMD EPYC).", "r²SCAN bands of the undoped cell with carriers in a uniform background in VASP (64 atoms): 255 s on 16 vCPUs (AMD EPYC).", "TASK bands of the doped cell in VASP (64 atoms): 468 s on 16 vCPUs (AMD EPYC).", "TASK bands of the undoped cell in VASP (64 atoms): 239 s on 16 vCPUs (AMD EPYC).", "TASK bands of the undoped cell with carriers in a uniform background in VASP (64 atoms): 346 s on 16 vCPUs (AMD EPYC).", "LAK bands of the doped cell in VASP (64 atoms): 487 s on 16 vCPUs (AMD EPYC).", "LAK bands of the undoped cell in VASP (64 atoms): 350 s on 16 vCPUs (AMD EPYC).", "LAK bands of the undoped cell with carriers in a uniform background in VASP (64 atoms): 247 s on 16 vCPUs (AMD EPYC).", "HSE06 bands of the doped cell in VASP (64 atoms): 731 s on 32 vCPUs (Intel Xeon).", "HSE06 bands of the undoped cell in VASP (64 atoms): 746 s on 32 vCPUs (Intel Xeon).", "HSE06 bands of the undoped cell with carriers in a uniform background in VASP (64 atoms): 740 s on 32 vCPUs (AMD EPYC)."]}